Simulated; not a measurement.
{"formula": "Ag2CuRhO4", "space_group": "P2/m", "property": "Bader charges", "method": {"name": "r²SCAN+U (U = 3 eV on Cu), with Bader's analysis of the density", "program": "our DFT code", "known_error": "In our tests on over 100 crystals, our DFT code's and VASP's mean charges of an element differed by 0.01 e in the median, and by about 0.3 e at most, in perchlorates, where our DFT code's match a calculation with all the electrons."}, "notes": ["Sites are numbered by element in the order of the structure's list, and are given only where an element's atoms differ by 0.05 e or more.", "A Bader charge is not an oxidation state: in a salt it's usually smaller, and in an alloy it also counts how the atoms share the space.", "Our own script averages the atoms' charges, and gives any maximum of the density on a bond between two like atoms of a non-metal or metalloid to those atoms.", "Electrons between the atoms, as in an electride, count as an atom's unless the density has a maximum there.", "The remaining notes are on the crystal's structure and ground state.", "r²SCAN+U can choose the wrong magnetic order, or give one to a crystal that really has none."], "caution": "The crystal's structure or ground state is in some doubt; see the notes after the results.", "values": {"mean_charges_e": {"Ag": 0.54, "Cu": 1.22, "Rh": 1.61, "O": -0.98}, "charges_of_unlike_sites_e": {"O1": -1.01, "O2": -0.95}, "mean_basin_volumes_Å3": {"Ag": 18.7, "Cu": 9.3, "Rh": 10.7, "O": 10.8}}, "structure": {"cell": {"a": 5.439, "b": 2.992, "c": 6.519, "beta": 108.62}, "sites": [["Ag", "1a", 0, 0, 0], ["Ag", "1e", 0.5, 0.5, 0], ["Cu", "1f", 0, 0.5, 0.5], ["Rh", "1g", 0.5, 0, 0.5], ["O", "2m", 0.1135, 0, 0.349], ["O", "2n", 0.4485, 0.5, 0.6784]], "relaxed_in": "r²SCAN+U (U = 3 eV on Cu)", "starting_structure": "a calculated one, made by putting other elements into a structure from the Materials Project or the Crystallography Open Database and relaxing it with the learned potential PET-OMat"}, "ground_state": {"method": "r²SCAN+U", "program": "our DFT code", "energy_above_hull_meV_per_atom": 0, "magnetic_order": "ferrimagnetic", "kind_of_order_is_decided_in_this_method": false}, "notes_on_the_results": {"notes": ["The remaining notes are on the crystal's structure and ground state.", "The magnetic order is undecided, since the lowest states are too close to rank with confidence.", "The crystal comes out as a metal with its U, which suits insulators: a U favours moments, and an order of charges or orbitals that would open a gap can be missed.", "The ground state leaves out spin–orbit coupling, which is strong on Rh, and can change or remove the moments, and with them the order and any gap."]}, "run_times": {"this_property": ["Our DFT code, r²SCAN+U single point with Bader charges (8 atoms, 1,152 k-points, spin-polarised): 64 s on 16 vCPUs (AMD EPYC)."]}}